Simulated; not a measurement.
{"molecule": "SeMe(NEt2)", "what": "The cross section and rate for the ionisation of (diethylamido)(methyl)selenium by electrons, with its polarisability, in the gas", "formula": "C5H13NSe", "ligands": {"Me": "methyl", "NEt2": "diethylamido"}, "about": "Each species is calculated as one molecule in vacuum, in its lowest form found. Molecules are chosen to fill series, and some have never been made.", "series": ["The ions of MMe(NEt2), in the gas", "The ions of Se(NEt2)X, in the gas", "The ions of SeMeX, in the gas"], "method": {"structure": "The lowest form found of the neutral, a singlet, from starts that the learned potential OrbMol-v2 proposed. It was relaxed in ωB97X-D3(BJ), in PySCF.", "cross_section": "The binary-encounter-Bethe (BEB) model of Kim and Rudd (Phys. Rev. A 50, 3954), a formula with no fitted constant, on the binding and kinetic energies of Hartree–Fock orbitals from PySCF 2.15.1. Those are in def2-TZVP. The level with the largest share (95%) of the orbital that ωB97X-D3(BJ)'s ion lacks is moved to ωB97M-V's vertical ionisation energy, as is any that lies above that, and the others keep Hartree–Fock's energies, which are often too deep. The rates depend strongly on those levels, so they're rougher than the peak. It's the total over all the ions that a collision gives, but leaves out excitation followed by autoionisation. Orbitals of like energies are listed together. Atoms beyond Ne have that basis uncontracted, and SBKJC core potentials, after Huo and Kim (Chem. Phys. Lett. 319, 576). Ionisation from those cores is left out.", "on_G₀W₀'s_levels": "The same sum, on ωB97X-D3(BJ)'s orbitals in that basis, with their binding energies from PySCF's G₀W₀ (density-fitted, by analytic continuation), and with no level moved. Each estimates a band of the photoelectron spectrum, without spin–orbit coupling, though beyond about 20 eV a real band often breaks up into satellites. Levels that DFT puts deeper than 40 eV only keep DFT's energies, and are marked so. A level's make-up is Löwdin's, in the free atoms' orbitals.", "dipole_and_polarisability": "ωB97M-V without its VV10 term, in PySCF, with all electrons in x2c-TZVPPall and diffuse functions. The polarisability is the electronic part alone, from the dipole in small static fields."}, "checks_against_measurements": ["On 13 measured peak cross sections of main-group molecules (etchants, CO2 and halides of Si, Ga, Ge and Sn), BEB on Hartree–Fock's levels is off by a mean of 1.54 Å² (20.6%), and it misses the limits that were set beforehand (20% in values, 50% in their differences, and 85% of those with the right sign). Its mean signed error is -9.8%, and its largest is 3.71 Å². Its differences between related molecules are 38% off, and 10 of the 11 that are clearly not zero have the right sign. On those 13, BEB on G₀W₀'s levels is off by 22.7%, and misses the limits too. On 7 more (alcohols, oxides of nitrogen and C2H2), which are too few to judge, the two are off by 12.5% and 20.6%, or 16.1% and 19.5% with a rough value for SiMe4.", "The rates, and the cross sections away from the peak, aren't checked.", "On 240 measured photoelectron bands up to 20 eV, of 50 small closed-shell molecules with no metal (matched in order), G₀W₀ is off by a mean of 0.24 eV (1.6%) and at most 1.0 eV, which passes the limit of 3% that was set beforehand. On 58 measured first bands of closed shells, many with heavy atoms, G₀W₀ is off by a mean of 0.15 eV (1.3%) and at most 0.5 eV, which passes the limit of 3% that was set beforehand. Radicals' aren't checked.", "On 16 measured polarisabilities (of hydrides, halides, three metallocenes and OsO4), ωB97M-V is off by a mean of 0.31 Å³ (3.6%), which passes the limit of 6% that was set beforehand, as do its trends. It had no case like this one, so this counts as unchecked."], "vertical_ionisation_energy_eV": {"ωB97M-V": 8.17, "PBE0-D3(BJ)": 8.06, "r²SCAN-D4": 7.97, "B2GP-PLYP-D3(BJ)": 8.14, "CCSD(T)": 8.24}, "Hartree–Fock_orbitals_[binding_eV,kinetic_eV,electrons]": [[8.7, 19.4, 2, "moved to the ionisation energy"], [9.8, 41.9, 2], [11.4, 26.9, 2], [13.0, 30.8, 2], [13.2, 37.3, 2], [13.3, 30.0, 2], [13.9, 29.4, 4], [14.9, 27.6, 2], [15.5, 27.0, 4], [15.8, 31.3, 2], [16.4, 24.4, 2], [17.3, 29.9, 2], [17.7, 23.7, 2], [20.5, 31.8, 2], [22.6, 37.2, 2], [23.6, 27.7, 2], [26.1, 37.4, 2], [27.2, 27.2, 2], [28.0, 36.1, 2], [33.1, 43.1, 2], [305.7, 435.9, 10], [423.5, 602.0, 2]], "BEB_cross_section_Å²": {"10 eV": 0.554, "12 eV": 1.39, "15 eV": 3.19, "20 eV": 7.47, "30 eV": 13.8, "50 eV": 19.0, "70 eV": 20.0, "100 eV": 19.3, "200 eV": 15.1, "500 eV": 8.73, "1000 eV": 5.27}, "its_peak": {"eV": 72, "Å²": 20.0}, "BEB_rate_coefficient_for_Maxwellian_electrons_m³_per_s": {"kT = 2 eV": {"value": 7.6e-16, "with_the_methods'_highest_and_lowest_ionisation_energies": [7.4e-16, 8.4e-16]}, "kT = 3 eV": {"value": 5e-15, "with_the_methods'_highest_and_lowest_ionisation_energies": [4.9e-15, 5.3e-15]}, "kT = 5 eV": {"value": 2.9e-14, "with_the_methods'_highest_and_lowest_ionisation_energies": [2.8e-14, 3e-14]}, "kT = 10 eV": {"value": 1.4e-13, "with_the_methods'_highest_and_lowest_ionisation_energies": [1.4e-13, 1.4e-13]}}, "on_G₀W₀'s_levels": {"G₀W₀_levels_[binding_eV,kinetic_eV,electrons,make-up]": [[8.3, 20.0, 2, "90% Se 4p"], [8.7, 43.7, 2, "63% N 2p"], [11.0, 28.0, 2, "43% Se 4p, 20% C 2p"], [12.3, 30.8, 2, "53% C 2p, 44% H 1s"], [12.3, 38.7, 2, "70% C 2p"], [12.6, 29.6, 2, "49% C 2p, 20% Se 4p"], [13.1, 29.9, 4, "52% C 2p, 38% H 1s"], [14.0, 28.6, 2, "54% C 2p, 33% H 1s"], [14.5, 27.3, 4, "62% C 2p, 33% H 1s"], [14.6, 32.1, 2, "56% C 2p"], [15.3, 24.8, 2, "63% C 2p, 30% H 1s"], [16.0, 30.3, 2, "54% C 2p, 22% N 2p"], [16.3, 24.0, 2, "54% C 2p, 22% H 1s"], [18.4, 33.4, 2, "31% C 2p, 24% H 1s"], [20.2, 38.5, 2, "39% C 2s, 34% H 1s"], [20.9, 29.1, 2, "26% C 2s, 24% H 1s"], [22.9, 38.6, 2, "45% C 2s, 29% H 1s"], [23.8, 26.4, 2, "37% C 2s, 29% Se 4s"], [24.4, 37.0, 2, "57% C 2s, 24% H 1s"], [28.0, 43.0, 2, "41% N 2s, 24% C 2s"], [279.7, 435.5, 10, "99% C 1s", "DFT's"], [392.4, 601.5, 2, "100% N 1s", "DFT's"]], "BEB_cross_section_Å²": {"10 eV": 0.659, "12 eV": 1.6, "15 eV": 3.96, "20 eV": 8.99, "30 eV": 16.1, "50 eV": 21.5, "70 eV": 22.3, "100 eV": 21.4, "200 eV": 16.6, "500 eV": 9.55, "1000 eV": 5.74}, "its_peak": {"eV": 69, "Å²": 22.4}, "BEB_rate_coefficient_for_Maxwellian_electrons_m³_per_s": {"kT = 2 eV": 9e-16, "kT = 3 eV": 6e-15, "kT = 5 eV": 3.4e-14, "kT = 10 eV": 1.7e-13}, "agreement": "Its first level, at 8.30 eV, is 1% above ωB97M-V's vertical ionisation energy without its spin–orbit shift. Its peak is 12% above that on Hartree–Fock's levels, and its rate at kT = 3 eV is 20% above theirs."}, "in_ωB97M-V": {"dipole_moment_D": 1.63, "mean_polarisability_Å³": 15.0}, "atoms_in_ωB97X-D3(BJ)_Å": "Se 0.000 0.000 0.000; C 0.429 1.650 -0.930; H -0.185 1.773 -1.833; H 0.191 2.460 -0.226; H 1.496 1.702 -1.184; C -1.952 -1.519 -2.098; C -0.494 -1.255 -2.443; N 0.394 -1.264 -1.276; C 1.806 -1.332 -1.662; C 2.744 -1.613 -0.498; H -2.379 -0.708 -1.492; H -2.047 -2.456 -1.528; H -2.547 -1.608 -3.021; H -0.401 -0.310 -3.018; H -0.132 -2.055 -3.111; H 2.125 -0.412 -2.197; H 1.885 -2.153 -2.394; H 2.419 -2.512 0.047; H 2.772 -0.776 0.215; H 3.766 -1.779 -0.873", "run_times": ["ωB97X-D3(BJ) relaxations of a neutral species, with its vibrations, and its single points in four functionals and with spin–orbit coupling, and its ions at that structure, its Hartree–Fock orbitals and its dipole in small fields, in PySCF (20 atoms): 695 s on 8 vCPUs (AMD EPYC).", "ωB97X-D3(BJ) single points of a neutral and its cation, with the neutral's Hartree–Fock orbitals and G0W0 levels, in PySCF (20 atoms): 147 s on 8 vCPUs (AMD EPYC)."]}